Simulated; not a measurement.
{"formula": "C2H4Cl2HgN4", "space_group": "P2_1/c", "property": "Bader charges", "method": {"name": "r²SCAN+rVV10, with Bader's analysis of the density", "program": "our DFT code", "known_error": "In our tests on over 100 crystals, our DFT code's and VASP's mean charges of an element differed by 0.01 e in the median, and by about 0.3 e at most, in perchlorates, where our DFT code's match a calculation with all the electrons."}, "notes": ["Sites are numbered by element in the order of the structure's list, and are given only where an element's atoms differ by 0.05 e or more.", "A Bader charge is not an oxidation state: in a salt it's usually smaller, and in an alloy it also counts how the atoms share the space.", "Our own script averages the atoms' charges, and gives any maximum of the density on a bond between two like atoms of a non-metal or metalloid to those atoms.", "The values leave out spin–orbit coupling.", "The remaining notes are on the crystal's structure and ground state.", "Another structure of this formula may hold other molecules, as an isomer does, and then isn't a form of the same compound.", "In a crystal of molecules, the gap in r²SCAN+rVV10 was typically 35 to 45% narrower than by G₀W₀ in our tests."], "values": {"mean_charges_e": {"Hg": 0.91, "C": 0.53, "N": -0.46, "H": 0.21, "Cl": -0.48}, "charges_of_unlike_sites_e": {"C1": -0.01, "C2": 1.06, "N1": -0.75, "N2": -0.88, "N3": -0.15, "N4": -0.05, "H1": 0.1, "H2": 0.09, "H3": 0.09, "H4": 0.55}, "mean_basin_volumes_Å3": {"Hg": 21.5, "C": 8.8, "N": 13.8, "H": 5.2, "Cl": 30.2}}, "structure": {"cell": {"a": 3.874, "b": 19.867, "c": 9.636, "beta": 108.92}, "sites": [["Hg", "4e", 0.1439, 0.059, 0.3576], ["C", "4e", 0.0131, 0.6297, 0.5505], ["C", "4e", 0.1201, 0.1771, 0.0731], ["N", "4e", 0.1261, 0.168, 0.2102], ["N", "4e", 0.2606, 0.2384, 0.0675], ["N", "4e", 0.2736, 0.2241, 0.2846], ["N", "4e", 0.3549, 0.2329, 0.7], ["H", "4e", 0.2226, 0.6529, 0.6427], ["H", "4e", 0.2083, 0.114, 0.9098], ["H", "4e", 0.1229, 0.585, 0.5146], ["H", "4e", 0.2943, 0.2384, 0.4761], ["Cl", "4e", 0.3232, 0.5967, 0.9571], ["Cl", "4e", 0.3913, 0.5137, 0.3108]], "relaxed_in": "r²SCAN+rVV10", "starting_structure": "a measured one from the Crystallography Open Database"}, "ground_state": {"method": "r²SCAN+rVV10", "program": "our DFT code", "energy_above_hull_meV_per_atom": 272, "magnetic_order": "none"}, "notes_on_the_results": {"notes": ["The remaining notes are on the crystal's structure and ground state.", "Its volume ends 5% smaller than in the measured structure from which it began. The calculation leaves out thermal and zero-point expansion.", "Another structure of this formula, one from the Materials Project in space group P1, lies 121 meV per atom below the crystal."]}, "run_times": {"this_property": ["Our DFT code, r²SCAN+rVV10 single point with Bader charges (52 atoms, 56 k-points): 40 s on 16 vCPUs (Intel Xeon)."]}}